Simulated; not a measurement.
{"formula": "Gd2O3", "space_group": "C2/m", "property": "core-level shift in X-ray photoemission", "of": {"line": "O 1s", "reference": "IrO₂, in space group 136"}, "method": {"name": "r²SCAN without spin–orbit coupling, with a core electron taken out of one atom in a supercell of 90 atoms, and the valence electrons relaxed (ΔSCF). Our own script subtracts the reference crystal's result", "program": "VASP 6.6.1, with our DFT code and pydefect 0.10.1 for a charged supercell's images", "known_error": "Our only tests on magnets were ten lines of Fe, Co, Ni, NiO, Co₃Sn₂S₂, CuBi₂O₄ and VN (to which r²SCAN gives moments), of which divalent Cu's lay 1.5 eV below the measured one, and the others from 0.7 below to 0.4 above, while in ionic oxides without moments most lines were about 1 eV too high."}, "notes": ["The spins were started in the crystal's antiferromagnetic order. The reference, IrO₂, is calculated with no moments allowed, so any shift includes what the moments themselves do.", "The hole leaves the supercell charged. The screening part includes a correction of +0.36 eV for its periodic images, with the electrons' permittivity of 4.8 to 5.0 that our DFT code gives in PBEsol.", "Counted from the valence band's top, as the known error's measurements of such crystals are too, a shift tells as much of that top as of the atom's charge. Counted from the Fermi level, as most spectra are, the line would lie higher by up to that top's real distance from the conduction band. The top is r²SCAN's, whose error differs between kinds of state, so a small shift between two crystals with unlike tops may be the functional's.", "The f states of Gd are treated as ordinary bands, without spin–orbit coupling or a correction for their correlation. If they lie at the valence band's top, the energy, which is counted from there, is less sure than usual.", "The sites of O are numbered as the structure lists them, and a value without a site is the mean over its atoms.", "A positive shift is a higher binding energy than the reference's. The initial-state part is from the level's depth in the ground state, and the screening part is positive where the hole is screened less well than in the reference. Satellites, vibrations and surfaces are left out.", "The level's depth is from the crystal's own cell, and the screening part from two runs of the supercell with the same settings, with the hole and without. There the hole's atom is a species of its own, and the others may have softer PAW files.", "The reference was calculated at its measured structure.", "The remaining notes are on the crystal's structure and ground state.", "A real form can lie above another if it is made at high pressure or temperature. DFT can also misrank two forms, as r²SCAN puts rutile above anatase, and hcp Co above bcc.", "The gap in r²SCAN is typically 20 to 30% too narrow, by our tests.", "r²SCAN can choose the wrong magnetic order, or give one to a crystal that really has none."], "caution": "The crystal's structure or ground state is in some doubt; see the notes after the results.", "structure": {"cell": {"a": 14.123, "b": 3.563, "c": 8.756, "beta": 100.09}, "sites": [["Gd", "4i", 0.1349, 0, 0.4883], ["Gd", "4i", 0.1905, 0, 0.1377], ["Gd", "4i", 0.4669, 0, 0.1871], ["O", "2a", 0, 0, 0], ["O", "4i", 0.0281, 0, 0.6565], ["O", "4i", 0.2954, 0, 0.3754], ["O", "4i", 0.3249, 0, 0.0288], ["O", "4i", 0.3719, 0, 0.7165]], "relaxed_in": "r²SCAN", "starting_structure": "a calculated one from the Materials Project"}, "values": {"binding_energy_from_the_valence_band_top_eV": 527.49, "binding_energy_shift_eV": -2.51, "initial_state_part_eV": -3.86, "screening_part_eV": 1.36, "binding_energy_from_the_valence_band_top_by_site_eV": {"O1": 527.49, "O2": 527.6, "O3": 527.37, "O4": 527.61, "O5": 527.39}, "binding_energy_shift_by_site_eV": {"O1": -2.51, "O2": -2.4, "O3": -2.63, "O4": -2.39, "O5": -2.61}, "initial_state_part_by_site_eV": {"O1": -3.69, "O2": -3.81, "O3": -3.95, "O4": -3.84, "O5": -3.93}, "screening_part_by_site_eV": {"O1": 1.18, "O2": 1.41, "O3": 1.32, "O4": 1.45, "O5": 1.32}, "counted_from": "the valence band's top", "reference_counted_from": "the Fermi level"}, "ground_state": {"method": "r²SCAN", "program": "our DFT code", "energy_above_hull_meV_per_atom": 21, "magnetic_order": "antiferromagnetic"}, "notes_on_the_results": {"notes": ["The remaining notes are on the crystal's structure and ground state.", "The crystal lies 21 meV per atom above another structure of this formula, a measured one (COD 4004084) in space group Ia-3."]}, "run_times": {"this_property": ["Our DFT code, PBEsol DFPT permittivity and Born charges with their ground state (30 atoms, 24 k-points, 64-point k-mesh for the field's response in a reduced basis, spin-polarised): 4.6 min on 16 vCPUs (AMD EPYC).", "pydefect, image-charge correction: 2 s on 4 vCPUs (AMD EPYC).", "Its runs, timed or not, include those on its reference."]}}